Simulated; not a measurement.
{"formula": "Sr2MgBiSb", "space_group": "Cmc2_1", "property": "point defect", "of": {"defect": "Bi on Sb's site"}, "method": {"name": "HSE06 supercell at one k-point, with the atoms held where r²SCAN+rVV10 left them after a search in PBEsol, and corrected for its size", "program": "VASP 6.6.1, with our DFT code for the band gap and the permittivities, and pydefect 0.10.1 for the correction"}, "notes": ["Charges from +2 to −2 were calculated, in a supercell of 50 atoms whose images lie 12.2 Å apart. There, at one mean-value k-point, away from Γ, VASP relaxed 15 defect structures with PBEsol, and then, with r²SCAN+rVV10, the best at each charge that the defect held. A relaxation stops, often at its first step in the second functional, once it is predicted to gain under 4 meV more in the first or 8 meV in the second, and that gain is counted. One that runs out of steps may have up to 50 meV left. The size correction (after Kumagai and Oba) uses a static permittivity of 14.9 to 15.8 by axis.", "An electron that might trap itself beside it wasn't sought. Only the nearest neighbours are listed, so longer bonds may be left out.", "The remaining notes are on the crystal's structure and ground state.", "Without spin–orbit coupling, the gap in r²SCAN+rVV10 of a compound of Pb, Bi or Po can be far wider than the real one, as it is in PbTe and Bi₂Te₃.", "With spin–orbit coupling a gap in r²SCAN+rVV10 is usually too narrow, so it needn't be nearer the real one than the gap without."], "structure": {"cell": {"a": 4.822, "b": 18.128, "c": 7.845}, "sites": [["Sr", "4a", 0, 0.0262, 0], ["Sr", "4a", 0, 0.1993, 0.3149], ["Mg", "4a", 0, 0.4051, 0.1557], ["Bi", "4a", 0, 0.173, 0.7501], ["Sb", "4a", 0, 0.4371, 0.7875]], "relaxed_in": "r²SCAN+rVV10", "starting_structure": "a calculated one from the Open Quantum Materials Database"}, "values": {"host_band_gap_eV": 1.18, "stable_charges": [0], "transition_levels": []}, "ground_state": {"method": "r²SCAN+rVV10", "program": "our DFT code", "energy_above_hull_meV_per_atom": 0, "magnetic_order": "none"}, "notes_on_the_results": {"notes": ["VASP then ran HSE06 on one of the defect's structures and on the perfect cell, with the atoms held. Those are the states that were stable in r²SCAN or might become so, and the hybrid hasn't tested any other charge. The valence-band top is the perfect cell's highest level, moved by r²SCAN's step from its k-point to the true top, and the gap of 1.2 eV is HSE06's by our DFT code. These values leave out spin–orbit coupling, which narrows the ground state's gap by 0.34 eV.", "The defect is neutral at every Fermi level, with no level found in the gap. No positive state was found to be stable in the gap. No negative state was found to be stable in the gap.", "Counting from the valence-band top, the study from r²SCAN+rVV10's energies, in the same gap, has no level in the gap.", "At a charge of 0, it has 2 Mg at 3.01 to 3.11 Å and 6 Sr at 3.38 to 3.46 Å, where Sb had 2 Mg at 2.95 to 3.04 Å and 6 Sr at 3.35 to 3.46 Å."], "on_the_method": {"known_error": "This sort of defect wasn't checked systematically, but donors' levels deeper than 0.1 eV were 0.3 eV from measured ones on average, and anion vacancies' 0.5 eV."}}, "run_times": {"this_property": ["Our DFT code, r²SCAN single point, 2 runs (10 atoms): 14 s (36 k-points) and 28 s (144 k-points) on 4 vCPUs (AMD EPYC).", "Our DFT code, r²SCAN single point with band energies, 2 runs (10 atoms, 36 k-points): 17 s (bands at 17 k-points) and 34 s (bands at 62 k-points) on 4 vCPUs (AMD EPYC).", "Our DFT code, HSE06 single point with band energies (10 atoms, 48 k-points, bands at 1 k-point): 2.0 min on 16 vCPUs (AMD EPYC).", "Our DFT code, r²SCAN single point with band energies (10 atoms, 48 k-points, bands at 4 k-points): 8 s on 4 vCPUs (AMD EPYC).", "Our DFT code, r²SCAN DFPT Γ-point phonons, permittivity and Born charges with their ground state (10 atoms, 80 k-points, 270-point k-mesh for the density and further k-points of its own for the field's response): 1.7 min on 16 vCPUs (AMD EPYC).", "pydefect, finite-size charge corrections, 12 runs: 2 s each on 4 vCPUs, summing to 24 s.", "Its runs, timed or not, include those on the perfect crystal, and the semilocal search for the defect's structures."]}}